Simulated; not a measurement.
{"property": "binding of a point defect to a dislocation", "host": "SiC", "host_structure": "4H", "dislocation": "basal 90° Shockley partial", "burgers_vector": "1/3⟨1-100⟩, 1.78 Å long", "line": "⟨11-20⟩", "glide_plane": "(0001)", "core": "Si core", "form": "glide set, with the single-period reconstruction, which in r²SCAN lies 0.08 eV/Å above the lowest form found", "defect": "As in place of Si", "series": ["Substitutes for Si, and its vacancy, at the basal 90° Shockley partial (Si core; single period) in 4H-SiC, by defect", "As in place of Si at the dislocations of 4H-SiC, by dislocation"], "definition": "The defect's energy in the perfect crystal less that at its best place found at the core, each over the same cell without it, so that a positive value means attraction. The defect is defined by the atoms added and removed, and may take any shape. The main value has the Fermi level at the middle of each method's own gap, and on each side the charge that HSE06 makes stable there, among those found. The cores' own bands keep their filling.", "cell": "A periodic cell of 896 atoms, 12.3 Å long along the line, has two straight dislocations of opposite sign, joined by a ribbon of single Shockley stacking fault. Each lies 19 Å from the nearest other, and the cell was strained to cancel its mean stress, except along the line. The two cores are chemically unlike. One dislocation takes the defect.", "method": "Plane-wave PAW DFT in our DFT code, at 0 K, with no vibrations or spin–orbit coupling. Every run has a cutoff of 330 eV (the middle of its fade, and below the program's default for many elements) and Gaussian smearing of 0.01 eV. r²SCAN relaxed the structures, at its own lattice. The values in HSE06 and a dielectric-dependent r²SCAN hybrid (15.1% exact exchange, which is 1/ε∞ in r²SCAN) are single points on those. Each supercell's energy follows our DFT code's search for lower electronic states, magnetic ones included. The reference is a perfect supercell of 896 atoms with the same length along the line. Forces are under 0.02 eV/Å, at the k-point (¼, ¼, ¼). Charged cells have Kumagai and Oba's correction, with r²SCAN's static permittivity (a mean of 10.0), and the two cells are aligned by the potential at the atoms farthest from the cores. A charge counts only where our own test finds its carriers bound to the defect, and not spread through the cell or along a core. A carrier that only a hybrid's own relaxation would trap is missed.", "search": "At the core the learned potential PET-MAD made 57 relaxations, from unlike sites and from random leaps. At each charge of the main search another learned potential relaxed 34 starts. DFT relaxed 21 structures: the lowest of those and some sites picked for their strain or bonding, and at other charges its own lowest and some with a bond opened. The perfect crystal was searched likewise, with 6 in DFT.", "known_errors": "This kind of calculation missed its small check against measurements. In Si, r²SCAN binds neutral O 44% and neutral B 90% more strongly than measured, and neutral Au 53% more weakly, though measurements average over sites. A weaker check of sites, mostly against images of nitride alloys, passed with 9 of 10: in eight cases in GaN, AlN and diamond (four from one experiment) r²SCAN puts the solute on the observed side of the core, as its size alone would, and in GaN it picks the dislocation that gathers more Al, but not the one that gathers more Mg. Binding energies in other hosts, and the charge levels, are unchecked. In 15 repeats, a cell with 1.8 times the atoms changed r²SCAN's binding by 0.025 eV (3%) on average, and by up to 0.08 eV (20%) for a charged dopant in GaAs. In 5, a longer line changed it by 0.016 eV (1%) on average. In 29 random cases, two searches from different seeds, one twice as wide and neither with exchanges of atoms, gave main values within 0.05 eV in 25. For a vacancy and an interstitial in SiC they differed by 0.6 and 0.7 eV (19 and 66%). In 6 cases the energy at some charge differed by over 0.1 eV, so the other charges and the levels are less sure. On 67 bindings in 14 semiconductors, r²SCAN in VASP differed by 0.024 eV (2%) on average, and at most by 0.18 eV (43%), for Cu in InP. That leaves out five in which VASP ended in another spin state, and those in which it gave no value. In 58 tests of r²SCAN, PBEsol and RPBE on small cells, these settings gave forces within 0.5% of those at 600 eV with the default cores.", "charge": {"at_the_core": 1, "in_the_perfect_crystal": 1}, "binding_energy_eV": {"r²SCAN": 0.89, "HSE06": 0.82, "dielectric-dependent r²SCAN hybrid": 0.89}, "agreement": "All find attraction. They span 0.07 eV, or 8% of their mean size.", "by_charge": {"+2": {"r²SCAN at the core": "3 C at 1.92–1.98 Å, 1.0 μB, but not stable while the clean core is neutral, so the core itself may hold these carriers", "r²SCAN in the perfect crystal": "not calculated"}, "+1": {"r²SCAN at the core": "3 C at 1.92–1.97 Å, 0.0 μB", "r²SCAN in the perfect crystal": "4 C at 1.92 Å, 0.0 μB", "binding_eV": {"r²SCAN": 0.89, "HSE06": 0.82}}, "0": {"r²SCAN at the core": "3 C at 1.93–1.96 Å, 1.0 μB", "r²SCAN in the perfect crystal": "leaves electrons in a band"}, "−1": {"r²SCAN at the core": "3 C at 1.94–1.96 Å, 0.0 μB", "r²SCAN in the perfect crystal": "leaves electrons in a band"}, "−2": {"r²SCAN at the core": "leaves electrons in a band", "r²SCAN in the perfect crystal": "not calculated"}, "−3": {"r²SCAN at the core": "leaves electrons in a band", "r²SCAN in the perfect crystal": "not calculated"}}, "charge_levels": {"about": "Transitions between the charges that count, in eV above the perfect crystal's valence edge, so with no shallow, hydrogen-like ones. HSE06 has only the charges that r²SCAN makes stable in or near its gap, at the core or in the crystal. The core's are given only within the window in which the clean core stays neutral, as judged by the clean array's bands and by opening a bond to trap two carriers.", "r²SCAN": {"crystal's_gap": 2.61, "in_the_perfect_crystal": "none found", "window": [0.51, 2.07], "at_the_core": {"+1/0": 1.36, "0/−1": 1.62}, "binding_eV_with_the_Fermi_level_at_the_window's_ends": [0.89, 2.05]}, "HSE06": {"crystal's_gap": 3.14, "in_the_perfect_crystal": "none found", "window": [0.76, 2.61], "at_the_core": {"+1/0": 1.82, "0/−1": 2.04}, "binding_eV_with_the_Fermi_level_at_the_window's_ends": [0.82, 2.18]}}, "by_place": {"about": "r²SCAN's binding at each unlike place that it relaxed, with the charge +1 there and in the perfect crystal. The crystal has hexagonal and cubic sites, and the reference is the lower, so a place of the other sort includes their difference.", "columns": ["x from the core's middle (Å)", "y", "the clean site's volume (% over the crystal's)", "nearest atoms", "binding (eV)"], "rows": [[-1.1, 0.7, 13.2, "3 C at 1.92–1.97 Å", 0.89], [1.0, 0.8, 10.5, "3 C at 1.92–1.96 Å", 0.87], [1.4, -1.8, 6.4, "4 C at 1.95–2.01 Å", 0.13], [-6.7, 10.6, 0.3, "4 C at 1.92–1.93 Å", -0.02, "between the dislocations"], [-2.2, 3.2, -5.6, "4 C at 1.88–1.90 Å", -0.11]]}, "structures_in_r²SCAN": {"about": "Of the main states. Atoms are given in Å from the guest, with z along the line, and at the core y normal to (0001). The crystal's nearest neighbours are 1.89 Å apart. A Löwdin charge depends on its basis, and suits only a comparison of the two places.", "clean_core": {"period_ang": 3.08, "in_6.16_ang_of_line": {"rings_of_3_4_5_or_7_atoms": {"5": 2, "7": 6}, "atoms_without_their_four_usual_neighbours": {"Si bonded to 3 C and 1 Si": 4}}, "shortest_and_longest_bonds_ang": {"Si–C": [1.84, 2.02], "Si–Si": [2.39, 2.39]}, "least_and_greatest_bond_angle_deg": [95, 134]}, "at_the_core": {"ang_from_the_core's_middle": 1.3, "side": "the extra half-plane's (compressed)", "clean_site's_Voronoi_volume_percent_over_the_crystal's": 13.2, "clean_site's_neighbours": {"C": 3, "Si": 1}, "electron's_potential_energy_at_the_clean_site_over_the_far_atoms'_eV": 0.25, "nearest_atoms": "3 C at 1.92–1.97 Å", "ang_off_its_site": 0.07, "host_atoms_that_moved_over_0.3_bonds": 0, "Lowdin_charge_e": 0.76, "moment_added_to_the_cell_muB": 0.0, "charge_correction_eV": 0.07, "atoms": ["As 0.00 0.00 0.00", "C -0.82 -0.75 1.56", "C -0.25 1.90 -0.20", "C -0.88 -0.77 -1.59", "Si 2.28 0.03 0.99", "Si 1.51 2.51 -0.32", "Si -0.44 -2.63 1.38", "Si -2.64 -0.15 1.44", "Si 2.16 0.02 -2.10", "Si -1.12 2.46 1.35", "Si -0.05 0.02 -3.06", "C 2.95 -0.72 -0.52", "Si -2.67 -0.15 -1.65", "Si -0.04 0.03 3.15", "Si -0.45 -2.63 -1.72", "C 2.32 1.86 1.20", "Si -1.12 2.45 -1.76"]}, "in_the_perfect_crystal": {"nearest_atoms": "4 C at 1.92 Å", "ang_off_its_site": 0.01, "host_atoms_that_moved_over_0.3_bonds": 0, "Lowdin_charge_e": 1.2, "moment_added_to_the_cell_muB": 0.0, "charge_correction_eV": 0.07, "atoms": ["As 0.00 0.00 0.00", "C -1.81 -0.64 0.00", "C 0.91 -0.64 1.57", "C 0.91 -0.64 -1.57", "C 0.00 1.92 0.00", "Si -0.01 0.00 3.11", "Si -0.01 0.00 -3.11", "Si -2.69 0.00 1.56", "Si 2.70 0.00 1.54", "Si -2.69 0.00 -1.56", "Si 2.70 0.00 -1.54", "Si -0.90 2.53 1.56", "Si -0.90 2.53 -1.56", "Si 1.81 2.53 0.00", "Si 0.89 -2.56 1.55", "Si 0.89 -2.56 -1.55", "Si -1.79 -2.56 0.00", "C 0.00 -3.15 0.00"]}}, "run_times": ["r²SCAN relaxation of the host alone in the dipole's cell, with a search for lower electronic states, in our DFT code (896 atoms): 529 s on 32 vCPUs (AMD EPYC).", "a search of a defect's sites and shapes, with the learned potential PET-MAD, 2 runs (896 atoms): 202 to 230 s each on 16 vCPUs (Intel Xeon).", "r²SCAN relaxation of the defect in the dipole's cell, with a search for lower electronic states, in our DFT code, 21 runs (896 atoms): 34 to 258 s each on one H100.", "relaxations with a learned potential, and not DFT, 9 runs (896 atoms): 6 to 12 s each on one shared H100.", "HSE06 single point of the defect in the dipole's cell, with a search for lower electronic states, in our DFT code, 4 runs (896 atoms): 71 to 74 s each on one H100.", "HSE06 single point of the host alone in the dipole's cell, with a search for lower electronic states, in our DFT code (896 atoms): 61 s on one H200.", "r²SCAN relaxation of carriers that the clean core traps, in the dipole's cell, with a search for lower electronic states, in our DFT code, 2 runs (896 atoms): 951 to 1,239 s each on 32 vCPUs (AMD EPYC).", "HSE06 single point of carriers that the clean core traps, in the dipole's cell, with a search for lower electronic states, in our DFT code (896 atoms): 58 s on one H100.", "dielectric-dependent r²SCAN hybrid single point of the defect in the dipole's cell, with a search for lower electronic states, in our DFT code (896 atoms): 89 s on one H100.", "dielectric-dependent r²SCAN hybrid single point of the host alone in the dipole's cell, with a search for lower electronic states, in our DFT code (896 atoms): 83 s on one H100.", "r²SCAN relaxation of the host alone in the perfect supercell, with a search for lower electronic states, in our DFT code (896 atoms): 455 s on 32 vCPUs (AMD EPYC).", "r²SCAN relaxation of the defect in the perfect supercell, with a search for lower electronic states, in our DFT code, 6 runs (896 atoms): 33 to 72 s each on one H100.", "HSE06 single point of the defect in the perfect supercell, with a search for lower electronic states, in our DFT code (896 atoms): 75 s on one H100.", "HSE06 single point of the host alone in the perfect supercell, with a search for lower electronic states, in our DFT code (896 atoms): 61 s on one H200.", "dielectric-dependent r²SCAN hybrid single point of the defect in the perfect supercell, with a search for lower electronic states, in our DFT code (896 atoms): 92 s on one H100.", "dielectric-dependent r²SCAN hybrid single point of the host alone in the perfect supercell, with a search for lower electronic states, in our DFT code (896 atoms): 88 s on one H100."]}